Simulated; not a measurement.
{"formula": "Ta4VGe3", "space_group": "I4/mcm", "property": "relaxed structure and formation energy", "method": {"name": "r²SCAN", "program": "dft", "known_error": "On magnetic metals in our tests, it missed measured formation enthalpies by 0.08 eV per atom and volumes by 2% on average. Its competing phases and elements may have used any of our builds. Put on one zero, their energies agreed within 0.13 meV per atom in nine of ten, but about one magnetic run in fifty ended in another state."}, "notes": ["A learned potential took the relaxation's first steps, and DFT finished it. No distortion of lower symmetry was looked for, except any that an order of spins or orbitals brings, so the crystal may be unstable against one.", "The values with spin–orbit coupling rest on a further run, with no atom moved and the spins started along c. All the others leave it out.", "The hull is built from a list of measured and predicted phases of these elements, in the same method. Most of those were relaxed by a learned potential and then loosely by DFT, which in a few left the potential's cell as it was.", "In our tests the cohesive energies of 22 transition metals missed by 0.4 eV per atom on average, and a compound carries its elements' errors in proportion.", "The states at the Fermi level are averaged over about 0.1 eV.", "A label such as Ge1 counts that element's sites, in the structure's order.", "The formation energy is relative to bcc Ta, bcc V and diamond Ge.", "Our list of phases has no other structure of this formula, so none was compared."], "caution": "Some of these results are doubtful; see the notes after them.", "structure": {"cell": {"a": 10.066, "c": 5.007}, "sites": [["Ta", "16k", 0.0781, 0.2226, 0], ["V", "4b", 0, 0.5, 0.25], ["Ge", "4a", 0, 0, 0.25], ["Ge", "8h", 0.1596, 0.6596, 0]], "relaxed_in": "r²SCAN", "before_relaxation": {"source": "a calculated one from the Alexandria database", "space_group": "I4/mcm", "cell": {"a": 10.119, "c": 5.04}, "sites": [["Ta", "16k", 0.0778, 0.2234, 0], ["V", "4b", 0, 0.5, 0.25], ["Ge", "4a", 0, 0, 0.25], ["Ge", "8h", 0.1596, 0.6596, 0]]}}, "values": {"formation_energy_eV_per_atom": -0.418, "energy_above_hull_meV_per_atom": 10, "cohesive_energy_eV_per_atom": 6.44, "band_gap_eV": 0.0, "states_at_fermi_level_per_eV_per_atom": 0.35, "unenhanced_sommerfeld_coefficient_mJ_per_K2_per_mol_of_atoms": 0.83, "density_g_per_cm3": 13.0, "volume_Å3_per_atom": 15.85, "magnetic_order": "antiferromagnetic", "kind_of_order_is_decided_in_this_method": true, "net_moment_μB_per_formula_unit": 0.0, "formation_energy_with_spin_orbit_eV_per_atom": -0.427, "band_gap_with_spin_orbit_eV": 0.0, "states_at_fermi_level_with_spin_orbit_per_eV_per_atom": 0.37, "dimensions_of_bonding": 3, "is_polar": false, "nearest_neighbours_Å": {"Ge–Ge": 2.5, "V–V": 2.5, "V–Ge": 2.59, "Ta–Ge": 2.67}, "neighbours": {"Ta": "6 Ge at 2.67 to 2.89 Å, 7 Ta at 2.84 to 3.36 Å and 2 V at 3.16 Å", "V": "2 V at 2.50 Å, 4 Ge at 2.59 Å and 8 Ta at 3.16 Å", "Ge1": "2 Ge at 2.50 Å and 8 Ta at 2.68 Å", "Ge2": "2 V at 2.59 Å and 8 Ta (2 at 2.67, 2 at 2.72 and 4 at 2.89 Å)"}, "lowest_mixture_of_other_formulas": [{"formula": "Ta5Ge3", "space_group": "I4/mcm", "share_of_atoms": 0.6, "formation_energy_eV_per_atom": -0.418, "structure_is_from": "our own calculations"}, {"formula": "TaVGe", "space_group": "Pnma", "share_of_atoms": 0.375, "formation_energy_eV_per_atom": -0.473, "structure_is_by_analogy": true}, {"formula": "Ge", "share_of_atoms": 0.025}], "energy_above_that_mixture_meV_per_atom": 10}, "notes_on_the_results": {"notes": ["The relaxed crystal is itself among the listed phases, one from Alexandria.", "Only some starts reach its moments, and DFT often gives such a metal moments that the real one lacks, so this one's may not be real."]}, "run_times": {"relaxation_and_ground_state": ["The learned potential PET-OMat, first guess at the structure, which DFT may not use (16 atoms): 15 s on 4 vCPUs (AMD EPYC).", "r²SCAN single point, 16 runs: from 10 s (16 atoms, 160 k-points, light settings) to 5.3 min (32 atoms, 96 k-points, spin-polarised, light settings) on 4 vCPUs, summing to 19 min.", "r²SCAN relaxation, 3 runs (16 atoms, 160 k-points, 5 steps): from 36 s to 3.0 min (spin-polarised) on 4 vCPUs (Intel Xeon), summing to 4.6 min.", "r²SCAN single point with band energies (16 atoms, 360 k-points, bands at 129 k-points, spin-polarised): 95 s on 4 vCPUs (AMD EPYC 9R45).", "r²SCAN single point with density of states (16 atoms, 81 k-points, 648-point k-mesh for the density of states, spin-polarised): 85 s on 4 vCPUs (Intel Xeon 6975P-C).", "r²SCAN+SOC single point with density of states (16 atoms, 81 k-points, 648-point k-mesh for the density of states): 3.4 min on 4 vCPUs (AMD EPYC 9R45).", "Together these used 2.0 vCPU-hours."]}}